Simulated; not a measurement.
{"formula": "Hf2Co2PdAl5", "space_group": "P4/mbm", "property": "relaxed structure and formation energy", "method": {"name": "r²SCAN", "program": "dft", "known_error": "On alloys and other crystals with few anions or none in our tests, it missed measured formation enthalpies by 0.05 eV per atom and volumes by 1.5% on average. Its competing phases and elements may have used any of our builds. Put on one zero, their energies agreed within 0.13 meV per atom in nine of ten, but about one magnetic run in fifty ended in another state."}, "notes": ["A learned potential took the relaxation's first steps, and DFT finished it. No distortion of lower symmetry was looked for, except any that an order of spins or orbitals brings, so the crystal may be unstable against one.", "The values with spin–orbit coupling rest on a further run, with no atom moved. All the others leave it out.", "The hull is built from a list of measured and predicted phases of these elements, in the same method. Most of those were relaxed by a learned potential and then loosely by DFT, which in a few left the potential's cell as it was.", "In our tests the cohesive energies of 22 transition metals missed by 0.4 eV per atom on average, and a compound carries its elements' errors in proportion.", "The states at the Fermi level are averaged over about 0.1 eV.", "A label such as Al1 counts that element's sites, in the structure's order.", "Our list of phases has no other structure of this formula, so none was compared.", "r²SCAN puts the magnetic metals Cr, Fe and Co too low in energy beside many of their compounds, so one that has been made can seem unstable, most of all where that element is among its competing phases. In our tests, the formation energies of CoSb, Co₂P, Zr₂Co, HfCo₂, FeGe, FeSi and Cr₃Si lay about 0.1 to 0.2 eV per atom above measured ones, but those of Pt's alloys with Cr or Fe (CrPt₃, FePt, FePt₃ and Fe₃Pt) lay about as far below."], "values": {"formation_energy_eV_per_atom": -0.545, "energy_above_hull_meV_per_atom": 82, "cohesive_energy_eV_per_atom": 4.97, "band_gap_eV": 0.0, "states_at_fermi_level_per_eV_per_atom": 0.34, "unenhanced_sommerfeld_coefficient_mJ_per_K2_per_mol_of_atoms": 0.8, "density_g_per_cm3": 7.87, "volume_Å3_per_atom": 15.12, "magnetic_order": "none", "formation_energy_with_spin_orbit_eV_per_atom": -0.546, "band_gap_with_spin_orbit_eV": 0.0, "states_at_fermi_level_with_spin_orbit_per_eV_per_atom": 0.34, "dimensions_of_bonding": 3, "is_polar": false, "nearest_neighbours_Å": {"Co–Al": 2.42, "Hf–Co": 2.59, "Pd–Al": 2.75}, "neighbours": {"Hf": "3 Co (1 at 2.59 and 2 at 2.62 Å), 10 Al (2 at 2.94, 4 at 3.00 and 4 at 3.07 Å) and 2 Pd at 3.24 Å", "Co": "6 Al (2 at 2.42 and 4 at 2.53 Å), 3 Hf (1 at 2.59 and 2 at 2.62 Å) and 1 Co at 2.86 Å", "Pd": "8 Al at 2.75 Å and 4 Hf at 3.24 Å", "Al1": "4 Co at 2.42 Å, 4 Al at 2.62 Å and 4 Hf at 2.94 Å", "Al2": "2 Co at 2.53 Å, 4 Al (1 at 2.62, 2 at 2.73 and 1 at 2.78 Å), 2 Pd at 2.75 Å and 4 Hf (2 at 3.00 and 2 at 3.07 Å)"}, "shortest_distances_of_other_pairs_Å": {"Co–Pd": 3.53, "Hf–Hf": 3.91, "Pd–Pd": 3.91}, "lowest_mixture_of_other_formulas": [{"formula": "Hf6Pd7Al16", "space_group": "Fm-3m", "share_of_atoms": 0.414, "formation_energy_eV_per_atom": -0.75, "structure_is_from": "the Materials Project"}, {"formula": "Hf6Co7Al16", "space_group": "Fm-3m", "share_of_atoms": 0.359, "formation_energy_eV_per_atom": -0.536, "structure_is_from": "the Materials Project"}, {"formula": "Co2HfAl", "space_group": "Fm-3m", "share_of_atoms": 0.16, "formation_energy_eV_per_atom": -0.554, "structure_is_from": "the Materials Project"}, {"formula": "CoAl", "space_group": "Pm-3m", "share_of_atoms": 0.067, "formation_energy_eV_per_atom": -0.537, "structure_is_from": "the Materials Project"}], "energy_above_that_mixture_meV_per_atom": 82}, "structure": {"cell": {"a": 8.788, "c": 3.914}, "sites": [["Hf", "4g", 0.1765, 0.6765, 0], ["Co", "4g", 0.385, 0.885, 0], ["Pd", "2a", 0, 0, 0], ["Al", "2c", 0, 0.5, 0.5], ["Al", "8j", 0.0673, 0.2091, 0.5]], "relaxed_in": "r²SCAN", "before_relaxation": {"source": "a calculated one from the Alexandria database", "space_group": "P4/mbm", "cell": {"a": 8.846, "c": 3.937}, "sites": [["Hf", "4g", 0.1766, 0.6766, 0], ["Co", "4g", 0.3844, 0.8844, 0], ["Pd", "2a", 0, 0, 0], ["Al", "2c", 0, 0.5, 0.5], ["Al", "8j", 0.0673, 0.209, 0.5]]}}, "notes_on_the_results": {"notes": ["The formation energy is relative to hcp Hf, ferromagnetic fcc Co (lower in r²SCAN than its usual form), fcc Pd (ferromagnetic in r²SCAN, unlike the real metal; the moments lower that metal by about 10 meV per Pd atom) and fcc Al.", "No lower state came from starting with parallel or opposed spins."]}, "run_times": {"relaxation_and_ground_state": ["The learned potential PET-OMat, first guess at the structure, which DFT may not use (20 atoms): 8 s on 4 vCPUs (AMD EPYC).", "r²SCAN single point, 5 runs (20 atoms): from 20 s (108 k-points, light settings) to 50 s (108 k-points, spin-polarised, light settings) on 4 vCPUs (Intel Xeon), summing to 3.2 min.", "r²SCAN single point, 6 runs: from 21 s (20 atoms, 288 k-points) to 57 s (40 atoms, 54 k-points, spin-polarised, light settings) on 16 vCPUs (Intel Xeon), summing to 3.4 min.", "r²SCAN relaxation (20 atoms, 126 k-points, 5 steps): 20 s on 16 vCPUs (Intel Xeon).", "r²SCAN single point with band energies (20 atoms, 160 k-points, bands at 103 k-points): 31 s on 16 vCPUs (Intel Xeon).", "r²SCAN single point with density of states (20 atoms, 64 k-points, 512-point k-mesh for the density of states): 8 s on 16 vCPUs (AMD EPYC).", "r²SCAN+SOC single point with density of states (20 atoms, 64 k-points, 512-point k-mesh for the density of states): 85 s on 16 vCPUs (Intel Xeon).", "Together these used 1.8 vCPU-hours."]}}